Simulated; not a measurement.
{"formula": "Ba2AgP", "space_group": "R3m", "property": "relaxed structure and formation energy", "method": {"name": "r²SCAN+rVV10", "program": "dft"}, "notes": ["A learned potential took the relaxation's first steps, and DFT finished it. No distortion of lower symmetry was looked for, except any that an order of spins or orbitals brings, so the crystal may be unstable against one.", "The hull is built from a list of measured and predicted phases of these elements, in the same method. Most of those were relaxed by a learned potential and then loosely by DFT, which in a few left the potential's cell as it was.", "In our tests the cohesive energies of 22 transition metals missed by 0.4 eV per atom on average, and a compound carries its elements' errors in proportion.", "A label such as Ba1 counts that element's sites, in the structure's order.", "The formation energy is relative to bcc Ba, fcc Ag and black P (measured enthalpies usually start from red P or else from white P, which lies higher).", "Our list of phases has no other structure of this formula, so none was compared."], "caution": "Some of these results are doubtful; see the notes after them.", "values": {"formation_energy_eV_per_atom": -0.748, "energy_above_hull_meV_per_atom": 136, "cohesive_energy_eV_per_atom": 3.54, "band_gap_eV": 0.94, "gap_is_direct": false, "least_direct_gap_eV": 1.12, "density_g_per_cm3": 4.57, "volume_Å3_per_atom": 37.55, "magnetic_order": "none", "dimensions_of_bonding": 3, "is_polar": true, "nearest_neighbours_Å": {"Ba–P": 3.16, "Ba–Ag": 3.52}, "neighbours": {"Ba1": "3 P at 3.18 Å and 3 Ag at 3.59 Å", "Ba2": "3 P at 3.16 Å and 3 Ag at 3.52 Å", "Ag": "6 Ba (3 at 3.52 and 3 at 3.59 Å)", "P": "6 Ba (3 at 3.16 and 3 at 3.18 Å) [PBa₆ octahedron, angles 86 to 94°]"}, "lowest_mixture_of_other_formulas": [{"formula": "Ba3P2", "space_group": "I-42d", "share_of_atoms": 0.625, "formation_energy_eV_per_atom": -1.259, "structure_is_from": "the Materials Project"}, {"formula": "BaAg2", "space_group": "Imma", "share_of_atoms": 0.375, "formation_energy_eV_per_atom": -0.259, "structure_is_from": "the Materials Project"}], "energy_above_that_mixture_meV_per_atom": 136}, "structure": {"cell": {"a": 4.633, "c": 24.242}, "sites": [["Ba", "3a", 0, 0, 0], ["Ba", "3a", 0, 0, 0.1932], ["Ag", "3a", 0, 0, 0.4318], ["P", "3a", 0, 0, 0.5958]], "relaxed_in": "r²SCAN+rVV10", "before_relaxation": {"source": "a calculated one from the Alexandria database", "space_group": "R3m", "cell": {"a": 4.685, "c": 24.823}, "sites": [["Ba", "3a", 0, 0, 0], ["Ba", "3a", 0, 0, 0.1964], ["Ag", "3a", 0, 0, 0.433], ["P", "3a", 0, 0, 0.5975]]}}, "notes_on_the_results": {"notes": ["Through its 3 P, each Ba shares edges with 3 Ba, and corners with 9 Ba (Ba–P–Ba 94 to 179°). That count leaves out Ag.", "No moments survive from a start with parallel spins.", "The band gap is indirect, from a point near k = (0.22, 0.2, 1.42) to the zone-boundary point k = (0, 0.5, 1). The least direct gap lies at the zone-boundary point k = (0, 0.5, 1). Here k is in the reciprocal axes of the conventional cell.", "At its size, the gap in r²SCAN+rVV10 is typically 20 to 40% too narrow, by our tests, and can be under half the real one."], "on_the_method": {"known_error": "On compounds with a large volume per atom in our tests, it missed measured formation enthalpies by 0.06 eV per atom and volumes by 1.7% on average. Its competing phases and elements may have used any of our builds. Put on one zero, their energies agreed within 0.13 meV per atom in nine of ten, but about one magnetic run in fifty ended in another state."}}, "run_times": {"relaxation_and_ground_state": ["The learned potential PET-MAD, first guess at the structure, which DFT may not use (4 atoms): 19 s on 4 vCPUs (AMD EPYC).", "r²SCAN+rVV10 single point (4 atoms, 64 k-points, spin-polarised): 5 s on 4 vCPUs (Intel Xeon).", "r²SCAN+rVV10 relaxation, 3 runs (4 atoms): from 12 s (64 k-points, 5 steps) to 23 s (256 k-points, 2 steps) on 4 vCPUs (Intel Xeon), summing to 51 s.", "r²SCAN+rVV10 single point with band energies, 3 runs (4 atoms, 196 k-points): from 7 s (bands at 15 k-points) to 28 s (bands at 99 k-points) on 4 vCPUs (Intel Xeon), summing to 46 s.", "Together these used 8.1 vCPU-minutes."]}}